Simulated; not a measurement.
{"material": "amorphous C₉₂H₈ at 3.156 g/cm³", "nominal_atomic_percent": {"C": 92.0, "H": 8.0}, "how_its_cells_were_made": "Learned potentials (NEPs) cooled 6 melts of about 105 atoms (starting temperature 4000 K) at 8.8 to 560 K/ps, at the stated density. Of several coolings of each, the amorphous one of lowest energy was annealed by the learned potential PET-MAD. The amorphous ones were 5 from NEP89. VASP, in r²SCAN+rVV10 without spin, then relaxed each glass's atoms at 0 K. Springs hindered gas molecules from forming while it was hot. The density is an input. So fast a quench leaves far more dangling bonds than a real film has, and the composition may really crystallise or unmix.", "remarks": ["Some of these results are doubtful; see the notes after them."], "cell": "Number 5 of 5. One cell's values scatter about the glass's.", "atoms_in_the_cell": {"C": 97, "H": 8}, "structure": {"method": "A learned potential's quench, last relaxed in r²SCAN+rVV10 by our DFT code.", "cubic_cell_side_angstrom": 8.514, "positions_angstrom": {"C": [[2.02, 3.38, 5.69], [6.76, 0.76, 4.0], [8.19, 5.19, 6.07], [3.86, 7.62, 7.96], [4.45, 6.24, 8.26], [6.48, 0.36, 7.6], [4.22, 3.03, 6.68], [1.76, 0.34, 2.84], [7.71, 6.59, 6.18], [7.54, 0.18, 4.95], [2.22, 6.65, 1.06], [4.14, 4.62, 1.79], [0.04, 4.67, 4.84], [2.55, 0.72, 1.58], [3.61, 1.8, 7.29], [1.04, 1.29, 5.97], [5.12, 5.04, 4.17], [4.24, 0.22, 3.98], [5.74, 8.09, 6.55], [4.28, 2.33, 1.08], [8.12, 5.25, 0.1], [8.04, 6.7, 0.19], [0.29, 2.17, 2.96], [1.81, 0.59, 0.13], [2.28, 1.95, 7.89], [2.8, 5.27, 3.77], [4.59, 3.72, 0.6], [8.45, 7.31, 7.32], [0.48, 0.9, 2.56], [4.56, 1.45, 8.41], [5.15, 1.91, 2.2], [6.24, 6.72, 6.52], [3.47, 6.94, 1.89], [1.32, 2.92, 3.56], [3.49, 3.44, 5.36], [0.29, 3.2, 7.57], [3.9, 1.21, 4.77], [3.53, 7.07, 5.66], [2.68, 2.95, 2.96], [1.92, 7.51, 5.76], [3.74, 4.83, 4.87], [3.68, 5.71, 6.03], [6.21, 8.43, 2.85], [8.24, 2.3, 0.09], [7.47, 2.72, 2.75], [6.55, 6.88, 0.46], [3.85, 2.58, 4.16], [6.37, 4.66, 1.92], [6.76, 2.5, 0.38], [2.09, 0.47, 5.87], [3.49, 0.82, 6.16], [2.77, 4.49, 2.52], [6.83, 0.43, 1.59], [8.11, 4.49, 7.32], [1.43, 7.04, 7.12], [1.66, 7.4, 3.31], [6.58, 2.32, 3.93], [3.86, 8.4, 1.65], [8.0, 0.24, 7.38], [6.01, 6.16, 1.68], [6.24, 6.93, 2.99], [4.49, 6.01, 1.31], [2.28, 7.6, 8.26], [1.02, 7.25, 4.64], [1.12, 6.68, 2.13], [5.21, 4.25, 2.86], [4.11, 4.02, 7.73], [8.02, 7.26, 4.83], [5.18, 2.81, 3.39], [6.15, 3.9, 0.57], [2.11, 2.88, 0.53], [1.56, 5.3, 1.68], [5.67, 2.56, 6.57], [6.1, 8.28, 0.43], [2.86, 2.21, 1.64], [1.18, 3.88, 4.62], [8.29, 0.2, 1.47], [7.43, 6.43, 3.74], [7.69, 4.27, 2.45], [5.26, 6.49, 3.98], [1.39, 2.57, 6.77], [6.59, 1.9, 1.7], [4.2, 8.06, 6.56], [4.07, 7.31, 4.28], [5.97, 6.1, 7.86], [0.11, 7.3, 1.35], [0.22, 0.84, 0.1], [6.76, 4.8, 8.1], [3.03, 6.73, 3.34], [0.3, 4.51, 1.22], [4.78, 0.47, 2.67], [3.87, 5.29, 7.34], [8.21, 0.89, 6.03], [7.89, 5.15, 3.66], [5.95, 1.77, 7.83], [4.58, 0.03, 0.37], [0.7, 3.26, 0.55]], "H": [[1.54, 5.95, 7.12], [6.97, 2.75, 4.84], [5.67, 6.16, 5.78], [2.17, 0.89, 3.66], [5.93, 4.63, 4.79], [2.57, 3.82, 0.28], [6.36, 3.36, 6.37], [5.71, 1.83, 5.78]]}}, "density": {"method": "It's an input.", "g_per_cm3": 3.16}, "pressure": {"method": "The static pressure at that density, in r²SCAN+rVV10 by our DFT code.", "known_error": "It was within 1.5 GPa of VASP's in 19 films. It depends on the quench, and isn't a prediction of a deposited film's stress.", "caution": "Some of these results are doubtful; see the notes after them.", "gpa": 16.7, "notes_on_the_results": {"caution": ["At this density the quenched network is strongly compressed, so the values below aren't those of a film that is free of stress."]}}, "thermal_conductivity": {"method": "Calculated by the harmonic theory of Allen and Feldman, in r²SCAN+rVV10 without spin, by our plane-wave PAW DFT code. That relaxed the cell's atoms again at its volume, to 0.003 eV/Å, and found its force constants by perturbation theory, at 500 eV and the k-point (¼, ¼, ¼). They were interpolated to 4×4×4 wavevectors. The long-ranged forces of the Born charges are left out in this cell, where the filled and empty levels at that k-point, which may be a defect's, lie within 0.5 eV, and the levels there are smeared by 0.05 eV. A mode's diffusivity sums its couplings to the others by the heat flux, and we gave that sum's delta function a Gaussian's standard deviation of 3.2 meV, which is four spacings of the lower half of the modes. The modes have Bose–Einstein statistics, and the structure is frozen at every temperature. Anharmonicity, the long free paths of sound waves, any electrons' heat and a film's interfaces are left out.", "known_error": "It failed its check, and can read far too low. For 17 films of silicon nitride, silicon and carbon at room temperature, it gave a median 0.7 of the measured value, and 0.4 to 1.0 for eight in ten. It told them apart no better than one constant does. Hydrogenated silicon came out at a third of the measured value, and a bulk diamond-like carbon at under a tenth. Three carbon films read 0.8 to 1.5 at room temperature, and 0.4 to 0.9 at 100 K.", "cautions": ["Some of these results are doubtful; see the notes after them."], "at_300_k_w_per_m_k": 2.26, "along_x_y_and_z_at_300_k_w_per_m_k": [2.01, 2.53, 2.24], "by_temperature_w_per_m_k": {"100 K": 0.407, "150 K": 0.842, "200 K": 1.33, "250 K": 1.82, "300 K": 2.26, "400 K": 2.96, "500 K": 3.45, "600 K": 3.79}, "notes_on_the_results": {"cautions": ["In this cell, halving or doubling the Gaussian changes the value at 300 K by 13%.", "In this cell, halving or doubling the Gaussian changes the value at 100 K by 44%."]}}, "notes_on_the_results": {"remarks": ["1 of the 6 melts ended with crystallites or stacked layers, and is left out."]}, "run_times": ["r²SCAN+rVV10 relaxation, perturbation theory and Allen–Feldman sums in our DFT code (105 atoms): 332 s on 16 vCPUs (AMD EPYC)."]}